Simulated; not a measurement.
{"formula": "MgMnGa2O6", "space_group": "R3", "property": "refractive index and optical absorption", "method": {"name": "r²SCAN+U by independent particles, moved to HSE06's gap, without excitons, local fields, phonons or spin–orbit coupling", "program": "dft", "known_error": "We have no test on magnets, and in our tests on 54 other crystals with direct gaps over 1.2 eV, it missed the refractive index measured below the gap by 3% on average."}, "notes": ["In a magnet one shift for all transitions is crude, and those within an ion's own shell, which colour many such crystals, are missing.", "The onsets share the error of HSE06's gap. In our tests on 44 magnetic insulators of 3d metals, HSE06 missed the measured gap, mostly an edge of absorption, by 0.7 eV on average, and was usually too wide.", "The remaining notes are on the crystal's structure and ground state.", "In our tests on oxides, the gap in r²SCAN with a U missed measured ones by 0.5 eV on average, and was about as often too wide as too narrow.", "r²SCAN+U can choose the wrong magnetic order, or give one to a crystal that really has none."], "caution": "Some of these results are doubtful; see the notes after them.", "values": {"refractive_index_at_long_wavelengths": 2.1, "electronic_permittivity": 4.41, "refractive_index_at_589_nm": 2.17, "refractive_index_at_589_nm_by_polarisation": {"across c": 2.17, "along c": 2.15}, "birefringence_at_long_wavelengths": 0.02, "birefringence_at_589_nm": 0.022, "abbe_number": 21, "onset_of_direct_absorption_at_1_per_μm_eV": 4.24, "onset_above_band_gap_eV": 0.12, "onset_of_direct_absorption_at_10_per_μm_eV": 4.38, "direct_absorption_at_589_nm_per_μm": 0, "efficiency_of_an_ideal_solar_cell_0.5_μm_thick_by_direct_absorption_percent": 0.0}, "structure": {"cell": {"a": 4.978, "c": 13.484}, "sites": [["Mg", "3a", 0, 0, 0], ["Mn", "3a", 0, 0, 0.4882], ["Ga", "3a", 0, 0, 0.2841], ["Ga", "3a", 0, 0, 0.7919], ["O", "9b", 0.0125, 0.7137, 0.3967], ["O", "9b", 0.0241, 0.3459, 0.5581]], "relaxed_in": "r²SCAN+U (U = 1.7 eV on Mn)", "starting_structure": "a calculated one from the Alexandria database"}, "ground_state": {"method": "r²SCAN+U", "program": "dft", "energy_above_hull_meV_per_atom": 26, "magnetic_order": "antiferromagnetic"}, "notes_on_the_results": {"notes": ["Every transition is moved up by 1.25 eV, which makes the least direct gap 4.20 eV, as in HSE06. The band gap in HSE06 is 4.12 eV, and without phonons nothing is absorbed between the two.", "The transition across r²SCAN+U's least direct gap is weak: its Kane energy 2|p|²/m is 0.05 eV, as a mean over polarisations (0.03 across c and 0.10 along c). No transition at that point up to 3.0 eV higher has a mean Kane energy of 1 eV.", "Some polarisation reaches 1 per μm at 4.20 eV, and at 4.29 eV all of them do, a spread of 0.09 eV. By axis, it is first reached at 4.25 eV across c and 4.21 eV along c.", "Up to 11 eV, the mean ε₂, smoothed, has peaks of 5.1 at 5.4 eV and 5.2 at 6.2 eV.", "The order of its spins splits polarisations that the given structure makes alike, so the spread of the onsets is unsure, and the birefringence may owe something to that order."]}, "run_times": {"this_property": ["HSE06 single point with band energies (20 atoms, 48 k-points, bands at 10 k-points, spin-polarised): 2.0 min on 16 vCPUs (AMD EPYC).", "r²SCAN+U single point with independent-particle optics, 2 runs (20 atoms, 256 k-points, spin-polarised): 2.1 min (1 k-point for the optics, 39 empty bands) and 29 min (58 empty bands) on 16 vCPUs (AMD EPYC).", "Together these used 8.8 vCPU-hours."]}}